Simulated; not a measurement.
{"formula": "AsS2", "space_group": "P2_1", "property": "point defect", "of": {"defect": "F on S's site", "site": ["S", "2a", 0.3191, 0.5065, 0.4359]}, "method": {"name": "HSE06 supercell at one k-point, with the atoms held where r²SCAN+rVV10 left them after a search in PBEsol, and corrected for its size", "program": "VASP 6.6.1, with our DFT code for the band gap and the permittivities, and pydefect 0.10.1 for the correction", "known_error": "Twenty donors' levels were 0.13 eV from measured ones on average, but the eight deeper than 0.1 eV were 0.3 off and the worst 1.2."}, "notes": ["Charges from +1 to −1 were calculated, in a supercell of 72 atoms whose images lie 10.0 Å apart. There, at one mean-value k-point, away from Γ, VASP relaxed twelve defect structures with PBEsol, and then, with r²SCAN+rVV10, the best at each charge that the defect held. A relaxation stops, often at its first step in the second functional, once it is predicted to gain under 4 meV more in the first or 8 meV in the second, and that gain is counted. One that runs out of steps may have up to 50 meV left. The size correction (after Kumagai and Oba) uses a static permittivity of 7.4 to 13.7 by axis. Of three sites it is on the one that is lowest at a charge of +1, by 0.00 and 0.33 eV in PBEsol. Its other charges were started only there, and on another site its levels may differ. Of the eight sites that S has, only three were calculated.", "Only the nearest neighbours are listed, so longer bonds may be left out.", "The remaining notes are on the crystal's structure and ground state.", "The gap in r²SCAN+rVV10 is typically 20 to 30% too narrow, by our tests."], "caution": "The crystal's structure or ground state is in some doubt; see the notes after the results.", "values": {"host_band_gap_eV": 2.06, "stable_charges": [1, -1], "transition_levels": [{"charges": "+1/-1", "above_valence_band_eV": 1.33, "below_conduction_band_eV": 0.72}]}, "structure": {"cell": {"a": 7.154, "b": 10.007, "c": 7.922, "beta": 106.16}, "sites": [["As", "2a", 0.0355, 0, 0.3759], ["As", "2a", 0.1107, 0.5092, 0.1562], ["As", "2a", 0.2676, 0.2839, 0.9375], ["As", "2a", 0.4055, 0.2906, 0.4684], ["S", "2a", 0.0509, 0.2848, 0.6594], ["S", "2a", 0.0532, 0.2877, 0.1117], ["S", "2a", 0.237, 0.9742, 0.6592], ["S", "2a", 0.2693, 0.0007, 0.2194], ["S", "2a", 0.3186, 0.5054, 0.9783], ["S", "2a", 0.3191, 0.5065, 0.4359], ["S", "2a", 0.3616, 0.7885, 0.6858], ["S", "2a", 0.3957, 0.8154, 0.2457]], "relaxed_in": "r²SCAN+rVV10", "starting_structure": "a calculated one from the Materials Project"}, "ground_state": {"method": "r²SCAN+rVV10", "program": "our DFT code", "energy_above_hull_meV_per_atom": 18, "magnetic_order": "none"}, "notes_on_the_results": {"notes": ["VASP then ran HSE06 on three of the defect's structures and on the perfect cell, with the atoms held. Those are the states that were stable in r²SCAN or might become so, and the hybrid hasn't tested any other charge. The valence-band top is the perfect cell's highest level, moved by r²SCAN's step from its k-point to the true top, and the gap of 2.1 eV is HSE06's by our DFT code.", "As the Fermi level rises through the gap, the defect's charge goes from +1 to −1. (+1/−1) lies 1.33 eV above the valence-band top and 0.72 eV below the conduction-band bottom. It takes more than one electron at once (negative U), and there the charge 0 lies 0.11 eV higher.", "Counting from the valence-band top, the study from r²SCAN+rVV10's energies, in the same gap, has (+1/−1) at 1.28 eV.", "At a charge of +1, it has 1 As at 1.78 Å, where S had 2 As at 2.24 to 2.30 Å, and lies 0.6 Å off the site, and one As atom has moved 0.8 Å away from the defect's site. At a charge of −1, it has 1 As at 1.89 Å, where S had 2 As at 2.24 to 2.30 Å, and lies 1.0 Å off the site, and one As atom has moved 1.2 Å towards the defect's site.", "The remaining notes are on the crystal's structure and ground state.", "Only estimates put some other structures of this formula higher, so one may still be lower. They rest partly on a stored DFT result in ABINIT's r²SCAN, shifted by a fit to the scale of our DFT code's r²SCAN+rVV10, and partly on a structure that a learned potential relaxed, and DFT didn't."]}, "run_times": {"this_property": ["Our DFT code, r²SCAN single point (24 atoms, 20 k-points): 17 s on 4 vCPUs (AMD EPYC).", "Our DFT code, r²SCAN single point (24 atoms, 72 k-points): 19 s on 16 vCPUs (AMD EPYC).", "Our DFT code, r²SCAN single point with band energies, 2 runs (24 atoms): 12 s (40 k-points, bands at 4 k-points) and 29 s (20 k-points, bands at 69 k-points) on 16 vCPUs (AMD EPYC).", "Our DFT code, r²SCAN single point with band energies (24 atoms, 20 k-points, bands at 5 k-points): 25 s on 4 vCPUs (AMD EPYC).", "Our DFT code, HSE06 single point (24 atoms, 36 k-points): 2.6 min on 32 vCPUs (AMD EPYC).", "Our DFT code, r²SCAN DFPT Γ-point phonons, permittivity and Born charges with their ground state (24 atoms, 40 k-points, 40-point k-mesh for the density and further k-points of its own for the field's response): 3.9 min on 16 vCPUs (AMD EPYC).", "pydefect, finite-size charge corrections, 13 runs: 2 to 4 s each on 4 vCPUs, summing to 41 s.", "Its runs, timed or not, include those on the perfect crystal, and the semilocal search for the defect's structures."]}}